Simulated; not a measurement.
{"formula": "MgSb2O2(PO4)2", "space_group": "P1", "property": "band gap under pressure", "method": {"name": "r²SCAN, from cells of slightly less and more volume with the shape and atoms relaxed, at 0 K", "program": "dft", "known_error": "In our tests of r²SCAN on nine mostly stiff crystals without moments, the gap's dE/d ln V was on average 1.0 eV from the measured one and its dE/dP 7 meV per GPa, though a soft crystal's error per GPa can be many times that."}, "notes": ["The slopes leave out spin–orbit coupling, which can change them.", "The remaining notes are on the crystal's structure and ground state.", "The gap in r²SCAN is typically 20 to 30% too narrow, by our tests."], "caution": "Some of these results are doubtful; see the notes after them.", "values": {"gap_slope_with_pressure_meV_per_GPa": null, "gap_slope_with_log_volume_eV": 5.11, "least_direct_gap_slope_with_log_volume_eV": 4.88, "hydrostatic_bulk_modulus_GPa": null}, "structure": {"cell": {"a": 5.412, "b": 5.403, "c": 7.944, "alpha": 105.78, "beta": 108.21, "gamma": 93.18}, "sites": [["Mg", "1a", 0, 0, 0], ["Sb", "1a", 0.2627, 0.5949, 0.7933], ["Sb", "1a", 0.2805, 0.6499, 0.3492], ["P", "1a", 0.5624, 0.2006, 0.0175], ["P", "1a", 0.9112, 1.0099, 0.5657], ["O", "1a", 0.017, 0.8879, 0.7267], ["O", "1a", 0.0559, 0.9284, 0.4254], ["O", "1a", 0.1518, 0.6816, -0.0003], ["O", "1a", 0.342, 0.5389, 0.5716], ["O", "1a", 0.3587, 0.2132, 0.1107], ["O", "1a", 0.5015, 0.3497, 0.87], ["O", "1a", 0.5719, 0.9079, 0.9093], ["O", "1a", 0.6156, 0.9263, 0.4713], ["O", "1a", 0.8485, 0.2858, 0.1429], ["O", "1a", 0.9533, 0.3065, 0.6511]], "relaxed_in": "r²SCAN", "starting_structure": "a calculated one from the Materials Project"}, "ground_state": {"method": "r²SCAN", "program": "dft", "energy_above_hull_meV_per_atom": 125, "band_gap_eV": 3.08, "band_gap_with_spin_orbit_eV": 3.07, "magnetic_order": "none"}, "notes_on_the_results": {"notes": ["With 2% less and more volume (steps of 0.02 in ln V), and the shape and atoms relaxed, the pressure changes by +1.07 and −0.87 GPa, which is a bulk modulus of 48.4 GPa. Each 1% of volume changes a by 0.22%, b by 0.19% and c by 0.61%, and the angles too. Since layers, chains and molecules are too easily squeezed without dispersion forces, that modulus can't be trusted, and nor can a slope per GPa, so neither counts as a result.", "The r²SCAN gap changes by −104 meV when squeezed and by +100 meV when stretched, so dE/d ln V is 5.11 eV and dE/dP is −105.6 meV per GPa.", "The least direct gap changes by −104 meV when squeezed and by +92 meV when stretched, so its dE/d ln V is 4.88 eV and its dE/dP is −100.9 meV per GPa.", "The remaining notes are on the crystal's structure and ground state.", "Learned potentials relaxed some other structures of this formula and put them higher, and DFT didn't calculate them, so one may still be lower."]}, "run_times": {"this_property": ["r²SCAN relaxation in a fixed cell, 11 runs (15 atoms, 245 k-points): from 23 s (1 step) to 1.9 min (8 steps) on 16 vCPUs, summing to 11 min.", "r²SCAN single point with band energies, 3 runs (15 atoms): from 8 s (54 k-points, bands at 85 k-points) to 10 s (48 k-points, bands at 85 k-points) on 16 vCPUs (AMD EPYC), summing to 27 s.", "Together these used 3.2 vCPU-hours."]}}